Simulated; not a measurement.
{"fragment": "SiH2I2", "formula": "SiH2I2", "covered_by": "(Cp)*, 3 in the cell, or 1.9 a nm²", "abbreviations": {"Cp": "cyclopentadienyl, C5H5"}, "face": "CoSi(100)", "about": "Part of a network of reactions for the thermal atomic layer deposition of CoSi on itself. The slab was cut from the crystal at rev-vdW-DF2's lattice (a = 4.419 Å), and is 7.5 Å thick, with its lowest 50% of atoms held and Co and Si outermost. In rev-vdW-DF2 it had the lowest surface energy, by only 1 to 3%, of 29 endings of 6 low-index faces that aren't polar, each in its smallest cell, at chemical potentials midway between those of the film's equilibria with its two neighbouring solids. In rev-vdW-DF2's tests of this slab with Cl, CO and an adatom, a finer k-mesh than the energies' moved an energy of adsorption by up to 0.008 eV (0.5%), a wider cell (where the site was the same) by 0.005 eV (0.3%), and more held layers by 0.01 eV (0.7%), where the percentages are of those energies' mean size. The clean slab has no moment in rev-vdW-DF2, but r²SCAN+rVV10 has a magnetic state that is 20 meV an atom lower, which isn't used.", "method": "Plane-wave PAW DFT in our DFT code. rev-vdW-DF2 made the structures and vibrations, from starts that learned potentials proposed, and r²SCAN+rVV10, optB88-vdW and RPBE are single points on those structures. optB88-vdW is close kin to rev-vdW-DF2, so their agreement shows little. RPBE has no dispersion, so it binds large fragments too weakly, to the slab and to each other. A star marks what is adsorbed. Energies are electronic, with no zero-point energy unless they say so. PET-MAD ran with D3 dispersion. The slab is Co64Si64, with its lowest 64 atoms held, in a cell of 1.56 nm² by 27.5 Å, with a dipole correction. Its k-mesh is 2×2 shifted for structures and 2×2 shifted for energies, which are extrapolated from a Gaussian smearing of 0.2 eV. Each energy had a search for lower electronic states. rev-vdW-DF2's also tested for a magnet, and the other methods have spin only where it found one. In a bond or a structure the slab's atoms are marked (s) and the layer's (l), and z is from the slab's highest atom under the layer alone. Atoms count as bonded within 1.22 times the sum of their covalent radii plus 0.1 Å, and hollows of different stacking aren't told apart. Wavenumbers are with the slab held still, so by the reduced mass the stretch of a bond to one of its atoms is too low, by up to about half where that atom is much the lighter. The layer is held still too, so the stretch of a heavy atom's bond to one of its light atoms can be several times too low. The layer's copies are spectators, and whatever the equation names is added to them. Every structure has that same count, which stay whole on the slab but are arranged anew, and its energy is taken against the layer alone, as its own search arranged it, which needn't be the lowest way. What is added can squeeze the spectators into the rest of a small cell, which can cost more than on a wide face at this coverage. Only a metal atom that is added, bare or in a complex, may bond to spectators, and not if one of its ligands is their like. Any other bond to one counts as another species, and so as another step. Whether such a layer would form, or last at a process's temperature, isn't tested here.", "the_layer_alone_in_rev-vdW-DF2": {"copies_by_their_bonds": {"C to 1 Co (×2); C to 1 Si": 3}}, "known_errors": ["Against 9 binding energies of H, O and small molecules on Ru, Rh and Ir, derived from measurements, the mean absolute error was 0.33 eV (29% of the mean size) in rev-vdW-DF2, 0.49 (43%) in r²SCAN+rVV10, 0.33 (29%) in optB88-vdW and 0.29 (25%) in RPBE. In rev-vdW-DF2, all of them were too strong. RPBE's error is mostly that of NH₃ and two alkanes, which it binds too weakly or not at all. In rev-vdW-DF2, 7 differences between them of over 0.2 eV (0.61 on average) were 25% off, and 100% had the right sign. So rev-vdW-DF2 missed our pass mark (0.2 eV and 25%, with differences under 50% off and 85% right in sign). Trends between faces are barely tested. No measured case had a halogen, a precursor or a large ligand, or was on Mo or a compound.", "That check is of clean faces. Among spectators only two values were checked, water's binding among O on Ru and CO's barrier to burning among O on Rh (with 0.44 of a layer, against the measured 0.5), and the mean absolute error was 0.18 eV (20% of the mean size) in rev-vdW-DF2, 0.33 (37%) in r²SCAN+rVV10, 0.18 (21%) in optB88-vdW and 0.27 (30%) in RPBE. These are too few for a pass.", "A lower arrangement may exist. A fragment that is no step's reactant has seldom had such a start.", "Of 161 random states and tops on covered faces, a search twice as long from another seed found one lower by over 0.1 eV for 29 (18%), by 1.12 eV at most, and only a higher one for 25. It found one for 1 of the 2 that had none.", "In 14 random cases with no spin in the narrower cells, VASP's r²SCAN+rVV10 gave the saddles' heights over their two ends within 0.008 eV of this program's on average (1.0% of their mean size), and 0.04 eV at worst."], "search": "The learned potential PET-MAD relaxed 56 starts, and then 32 changes to the lowest. The starts brought the free molecule down onto the layer or into a hole in it, or took its poses from the clean face, so a lower form may lie behind a barrier. Some were set aside, as it broke up (7 starts). Another learned potential relaxed the lowest again. DFT relaxed 5 of the proposed structures.", "reaction": "SiH2I2(g) → SiH2I2*", "its_energy_eV": {"covered": {"rev-vdW-DF2": -2.49, "r²SCAN+rVV10": -2.72, "optB88-vdW": -2.46, "RPBE": -1.06, "range": "1.66 eV, 76% of their mean size (0.26 eV without RPBE)", "signs": "agree"}, "clean": {"rev-vdW-DF2": -2.5, "r²SCAN+rVV10": -2.73, "optB88-vdW": -2.39, "RPBE": -1.22}}, "rise_from_the_clean_face_eV": {"rev-vdW-DF2": 0.01, "r²SCAN+rVV10": 0.02, "optB88-vdW": -0.07, "RPBE": 0.16, "range": "0.23 eV, of values near zero (0.09 eV without RPBE)", "signs": "differ, but only by RPBE's"}, "entrance": "PET-MAD pressed the molecule through the layer onto the slab and lifted it off in several ways, and DFT relaxed only the highest point of the lowest one or two, with the height of its centre held and springs that keep its bonds from stretching far, which can raise it. A point whose layer then moved by over 0.8 Å is passed over, so the easiest way in may be lower. It lay 3.7 Å from the slab, and at -0.46 eV against the free molecule in rev-vdW-DF2. So no clear barrier over the gas was seen, but the potential may hide one further in.", "in_rev-vdW-DF2": {"bonded": "Si to 1 Co; H to 1 Co; I to 1 Co", "bonded_on_the_clean_face": "I to 1 Co; Si to 1 Co and 1 Si; H to 1 Co; I to 1 Co and 1 Si", "bonds_to_the_slab_Å": {"Si2–Co(s)": [2.18], "H3–Co(s)": [1.54], "I5–Co(s)": [2.61]}, "own_bonds_Å": {"I1–Si2": 2.56, "Si2–H3": 1.84, "Si2–H4": 1.5, "Si2–I5": 2.71}, "bader_charge_e": -0.22, "bader_charges_e": {"I1": -0.48, "Si2": 1.5, "H3": -0.28, "H4": -0.63, "I5": -0.32}, "work_function_eV": {"the_layer_alone": 4.33, "with_it": 4.59}, "wavenumbers_cm-1": "25 37 63 75 90 101 216 265 346 463 644 700 778 1766 2093", "to_the_nearest_spectators_Å": ["I5–H(l) 2.80", "I5–H(l) 3.23", "I5–H(l) 3.24"], "structure_Å": "I1 0.00 0.00 3.37; Si2 -1.70 1.38 2.05; H3 -0.54 2.60 1.28; H4 -2.15 2.33 3.12; I5 -3.86 -0.22 2.34; Co(s) -1.17 1.99 0.02; Co(s) -4.28 -1.05 -0.10; H(l) -3.66 -3.00 2.63; H(l) -6.12 2.09 2.29; H(l) -6.80 -1.53 2.73"}, "notes": ["Some of the clean face's values are from a cell of another width."], "doubts": ["Some of these results are doubtful; see the notes after them."], "notes_on_the_results": {"doubts": ["On PET-MAD 7 of 56 starts of SiH2I2* broke up, so it may split where it reaches the slab, as most of those starts put it in a ready hole in the layer. Its state is only the lowest that stayed whole.", "In rev-vdW-DF2 1 of 4 starts of SiH2I2* on the clean face didn't stay as they were. The lowest of those became SiHI2* + H*, 0.06 eV below the given state, which may be short-lived.", "On PET-MAD 35 of 112 starts of SiH2I2* on the clean face broke up, so it may split as it lands. Its state is only the lowest that stayed whole."]}, "run_times": ["a search for a fragment's layers with the learned potential PET-MAD (228 atoms): 5,561 s on 16 vCPUs (AMD EPYC).", "anneals by molecular dynamics, and relaxations with a learned potential, and not DFT (158 atoms): 165 s on one shared H100.", "relaxations with a learned potential, and not DFT, 2 runs (158 to 163 atoms): 2 s each on one shared H100.", "rev-vdW-DF2 relaxation of a slab in our DFT code, 9 runs (158 to 163 atoms): 236 to 614 s each on 16 vCPUs (AMD EPYC, Intel Xeon).", "rev-vdW-DF2 single point on a slab in our DFT code, with a search for lower electronic states, 5 runs (158 to 163 atoms): 54 to 3,069 s each on 16 vCPUs (AMD EPYC).", "a search for a fragment's poses with the learned potential PET-MAD (133 atoms): 1,487 s on 16 vCPUs (AMD EPYC).", "a search for a fragment's poses among spectators with the learned potential PET-MAD (163 atoms): 1,717 s on 16 vCPUs (Intel Xeon).", "r²SCAN+rVV10 single point on a slab in our DFT code, with a search for lower electronic states, 3 runs (158 to 163 atoms): 270 to 346 s each on 16 vCPUs (AMD EPYC).", "optB88-vdW single point on a slab in our DFT code, with a search for lower electronic states, 3 runs (158 to 163 atoms): 66 to 112 s each on 16 vCPUs (AMD EPYC, Intel Xeon).", "RPBE single point on a slab in our DFT code, with a search for lower electronic states, 3 runs (158 to 163 atoms): 60 to 130 s each on 16 vCPUs (Intel Xeon).", "rev-vdW-DF2 force constants of an adsorbate by finite differences in our DFT code (163 atoms): 1,247 s on 16 vCPUs (Intel Xeon).", "rev-vdW-DF2 relaxation with a molecule's height held in our DFT code, with the learned potential PET-MAD choosing the steps, 2 runs (163 atoms): 171 to 437 s each on 16 vCPUs (AMD EPYC)."]}